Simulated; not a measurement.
{"step": "cyclo[CH(CH2CH3)CH2CH2CH2CH2]* → cyclo[C(CH2CH3)CH2CH2CH2CH2]* + H*", "face": "Ir(211)", "about": "Part of a network of reactions for the thermal atomic layer deposition of Ir on itself. The slab was cut from the crystal at rev-vdW-DF2's lattice (a = 3.859 Å), and is 8.5 Å thick, with its lowest 50% of atoms held. It has (111) terraces three atoms wide, between (100) steps. In rev-vdW-DF2's tests of this slab with Cl, CO and an adatom, a finer k-mesh than the energies' moved an energy of adsorption by up to 0.008 eV (0.4%), a wider cell (where the site was the same) by 0.009 eV (0.5%), and more held layers by 0.02 eV (1.2%), where the percentages are of those energies' mean size.", "method": "Plane-wave PAW DFT in our DFT code. rev-vdW-DF2 made the structures and vibrations, from starts that learned potentials proposed, and r²SCAN+rVV10, optB88-vdW and RPBE are single points on those structures. optB88-vdW is close kin to rev-vdW-DF2, so their agreement shows little, and RPBE has no dispersion, so it binds large fragments too weakly. A star marks what is adsorbed. Each fragment is alone in its cell on a clean face, where a film that grows is crowded and rough. Energies are electronic, with no zero-point energy unless they say so. The slab is Ir72, with its lowest 36 atoms held, in a cell of 1.09 nm² by 27.5 Å, with a dipole correction. Its k-mesh is 2×2 shifted for structures and 3×3 shifted for energies, which are extrapolated from a Gaussian smearing of 0.2 eV. Each energy had a search for lower electronic states. rev-vdW-DF2's also tested for a magnet, and the other methods have spin only where it found one. Wavenumbers are with the slab held still, so by the reduced mass the stretch of a bond to one of its atoms is too low, by up to about half where that atom is much the lighter. Reactants and products are each at their lowest found, and apart, from runs that aren't among those timed here. Free molecules and solids were relaxed in rev-vdW-DF2 too, in cells and meshes of their own, and each method has one cutoff for them and the slab. Atoms count as bonded within 1.22 times the sum of their covalent radii plus 0.1 Å, and hollows of different stacking aren't told apart.", "search": "The learned potential PET-MAD began 18 scans and 40 guesses with the bonds half made, and refined the lowest, which it also tried at 24 other places. Another learned potential climbed from 32 copies of the lowest tops. DFT tried 4 of the lowest paths, and a lower one may exist. Moves between sites and conformers are taken to be faster than the step. One calculator jumped between all these structures, which is the likely cause of any warning on its trajectory's energy.", "known_errors": ["Against 15 barriers of small molecules on Ru, Rh, Ir and NiAl, derived from measurements (three are those of functionals that match molecular beams, one of them RPBE), the mean absolute error was 0.41 eV (46% of the mean size) in rev-vdW-DF2, 0.50 (55%) in r²SCAN+rVV10, 0.35 (39%) in optB88-vdW and 0.16 (18%) in RPBE. On average rev-vdW-DF2 put the 7 from the gas 0.56 eV (77%) too low, the 5 splittings on the surface 0.29 eV (31%) too low and the 3 recombinations 0.28 eV (22%) too high. In rev-vdW-DF2, 29 differences between them of over 0.2 eV (0.87 on average) were 58% off, and 86% had the right sign. So rev-vdW-DF2 missed our pass mark (0.2 eV and 25%, with differences under 50% off and 85% right in sign). RPBE met it. Trends between faces are barely tested. No measured case had a halogen, a precursor or a large ligand, or was on Mo or a silicide.", "A random 162 steps were searched again on PET-MAD alone, about three times as hard and from another seed. In rev-vdW-DF2 its top was over 0.1 eV lower (about 14% of a typical barrier) in 24, and that much higher in 11. Only 10 of the lower ones were converged saddles that lead to the products, and those were at most 0.5 eV lower.", "As a test of the program alone, VASP made r²SCAN+rVV10 single points on the same structures for 1099 steps of smaller fragments without spin. Its barriers differed from our DFT code's by a mean 0.004 eV (0.6% of their mean size), and by at most 0.03."], "outcome": "The top is a saddle that was converged on DFT's forces, with a negative curvature along its mode. DFT relaxations from its two sides gave the structures before and after it. Those could stop at 0.05 eV/Å, so either may be a shelf and no true minimum.", "top_above_the_reactants_eV": {"rev-vdW-DF2": 0.41, "r²SCAN+rVV10": 0.33, "optB88-vdW": 0.51, "RPBE": 0.75, "range": "0.42 eV, 84% of their mean size (0.18 eV without RPBE)"}, "top_above_the_free_molecule_eV": {"rev-vdW-DF2": -0.58, "r²SCAN+rVV10": -0.92, "optB88-vdW": -0.57, "RPBE": 0.95, "range": "1.87 eV, 248% of their mean size (0.35 eV without RPBE)", "signs": "differ, but only by RPBE's"}, "reaction_energy_eV": {"rev-vdW-DF2": -0.61, "r²SCAN+rVV10": -0.8, "optB88-vdW": -0.51, "RPBE": -0.19, "range": "0.61 eV, 116% of their mean size (0.29 eV without RPBE)", "signs": "agree"}, "rates": {"about": "By transition-state theory, at kT/h over the highest in free energy of the top and the two sides, with no tunnelling, diffusion or count of equivalent paths. Where two fragments meet, a constant is per site, and is to be multiplied by both coverages. The adsorbate's atoms vibrate harmonically on a rigid slab, with imaginary modes and those under 50 cm⁻¹ raised to that, which understates the entropy of what is loosely bound.", "°C": [200, 300, 400], "forward": {"rev-vdW-DF2_zero_point_change_to_the_top_eV": -0.09, "rev-vdW-DF2_prefactor_over_the_top_at_300_°C_per_s": "1.6e+12", "log10_rate_constant_per_s": {"rev-vdW-DF2": [8.7, 9.4, 9.8], "r²SCAN+rVV10": [9.6, 10.1, 10.5], "optB88-vdW": [7.7, 8.5, 9.1], "RPBE": [5.1, 6.4, 7.3], "range": [4.5, 3.7, 3.2], "range_without_RPBE": [1.9, 1.6, 1.4]}}, "backward": {"rev-vdW-DF2_zero_point_change_to_the_top_eV": 0.03, "rev-vdW-DF2_prefactor_over_the_top_at_300_°C_per_s": "1.4e+13", "log10_rate_constant_per_s": {"rev-vdW-DF2": [1.8, 3.9, 5.3], "r²SCAN+rVV10": [0.7, 3.0, 4.5], "optB88-vdW": [1.9, 3.9, 5.3], "RPBE": [2.8, 4.6, 5.9], "range": [2.1, 1.6, 1.4], "range_without_RPBE": [1.2, 0.9, 0.8]}}, "from_the_gas": {"about": "Of an ideal gas that is trapped at every collision, and then either leaves or takes this step, on 15 sites a nm².", "collisions_per_site_and_s_at_10_Pa": [8100.0, 7400.0, 6800.0], "log10_chance_per_collision": {"rev-vdW-DF2": [0.0, 0.0, -0.1], "r²SCAN+rVV10": [0.0, 0.0, 0.0], "optB88-vdW": [0.0, 0.0, -0.1], "RPBE": [-13.7, -12.1, -10.9], "range": [13.7, 12.1, 10.9], "range_without_RPBE": [0.0, 0.0, 0.1]}}}, "in_rev-vdW-DF2": {"apart": {"cyclo[CH(CH2CH3)CH2CH2CH2CH2]*": "no bond to the slab", "cyclo[C(CH2CH3)CH2CH2CH2CH2]*": "H to 1 Ir (×2); C to 1 Ir", "H*": "H to 2 Ir"}, "along_the_path": {"before": {"eV_against_the_top_on_the_structures_mesh": -0.41, "parting_C8–H9_Å": 1.17, "bonded": "H to 1 Ir"}, "top": {"eV_against_the_top_on_the_structures_mesh": 0.0, "parting_C8–H9_Å": 1.52, "bonded": "C to 1 Ir; H to 1 Ir"}, "after": {"eV_against_the_top_on_the_structures_mesh": -0.53, "parting_C8–H9_Å": 2.69, "bonded": "H to 1 Ir; C to 1 Ir; H to 3 Ir"}}, "at_the_top": {"bonds_to_the_slab_Å": {"C8–Ir(s)": [2.35], "H9–Ir(s)": [1.61]}, "own_bonds_Å": {"C1–C5": 1.52, "C5–C8": 1.52, "C8–C10": 1.55, "C10–C13": 1.54, "C13–C16": 1.54, "C8–C19": 1.55, "C16–C19": 1.52}, "bader_charge_e": 0.12, "bader_charges_e": {"C1": 0.02, "C5": 0.04, "C8": -0.08, "C10": 0.03, "C13": 0.03, "C16": 0.03, "C19": 0.03}, "work_function_eV": {"clean": 5.53, "with_it": 4.42}, "d_band_centre_of_the_bonded_atoms_when_clean_eV": -1.9, "largest_move_of_a_slab_atom_Å": 0.08, "wavenumbers_cm-1": "643i 47 53 62 118 124 159 191 211 236 299 307 410 437 510 563 601 718 740 771 823 879 913 918 936 983 1012 1019 1039 1079 1099 1121 1159 1170 1192 1207 1234 1248 1278 1294 1297 1353 1361 1371 1410 1422 1434 1435 1439 2142 2468 2506 2873 2890 2899 2920 2924 2969 2975 2985 2988 2999 3012", "structure_Å": "C1 0.00 0.00 3.07; H2 -0.71 0.22 3.88; H3 -0.58 -0.24 2.17; H4 0.56 -0.90 3.35; C5 0.94 1.17 2.84; H6 1.75 0.87 2.11; H7 1.52 1.39 3.76; C8 0.31 2.48 2.38; H9 -0.77 1.90 1.49; C10 1.29 3.68 2.38; H11 1.96 3.71 1.51; H12 1.94 3.53 3.27; C13 0.45 4.96 2.56; H14 0.46 5.58 1.65; H15 0.85 5.58 3.37; C16 -0.97 4.47 2.89; H17 -1.51 5.09 3.63; H18 -1.62 4.52 1.96; C19 -0.81 3.01 3.30; H20 -0.44 2.96 4.34; H21 -1.75 2.44 3.26; Ir(s) -0.15 2.36 0.08"}}, "notes": ["In RPBE the reactant lies above the free molecule at this structure, so that method's rates here mean little.", "No barrier was sought between the gas and its adsorbed state."], "run_times": ["a search for a fragment's poses with the learned potential PET-MAD (93 atoms): 679 s on 16 vCPUs (AMD EPYC).", "a search for a step's saddles with the learned potential PET-MAD (93 atoms): 1,434 s on 16 vCPUs (Intel Xeon).", "rev-vdW-DF2 search for a saddle and its ends in our DFT code, with the learned potential PET-MAD choosing the steps, 2 runs (93 atoms): 664 to 1,093 s each on 16 vCPUs (AMD EPYC).", "rev-vdW-DF2 relaxation of a slab in our DFT code (72 atoms): 37 s on 16 vCPUs (AMD EPYC).", "rev-vdW-DF2 single point on a slab in our DFT code, with a search for lower electronic states, 3 runs (72 to 93 atoms): 43 to 571 s each on 16 vCPUs (AMD EPYC).", "r²SCAN+rVV10 single point on a slab in our DFT code, with a search for lower electronic states, 2 runs (72 to 93 atoms): 302 to 692 s each on 16 vCPUs (AMD EPYC, Intel Xeon).", "optB88-vdW single point on a slab in our DFT code, with a search for lower electronic states, 2 runs (72 to 93 atoms): 76 to 81 s each on 16 vCPUs (AMD EPYC).", "RPBE single point on a slab in our DFT code, with a search for lower electronic states, 2 runs (72 to 93 atoms): 50 to 53 s each on 16 vCPUs (AMD EPYC).", "searches for saddles and their ends with a learned potential, and not DFT (93 atoms): 24 s on one shared H100.", "rev-vdW-DF2 force constants of an adsorbate by finite differences in our DFT code, 4 runs (93 atoms): 558 to 802 s each on 16 vCPUs (AMD EPYC)."]}